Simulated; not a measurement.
{"formula": "Zn2SiO4", "space_group": "R-3", "property": "Bader charges", "method": {"name": "r²SCAN, with Bader's analysis of the density", "program": "our DFT code", "known_error": "In our tests on over 100 crystals, our DFT code's and VASP's mean charges of an element differed by 0.01 e in the median, and by about 0.3 e at most, in perchlorates, where our DFT code's match a calculation with all the electrons."}, "notes": ["A Bader charge is not an oxidation state: in a salt it's usually smaller, and in an alloy it also counts how the atoms share the space.", "Our own script averages the atoms' charges, and gives any maximum of the density on a bond between two like atoms of a non-metal or metalloid to those atoms.", "The remaining notes are on the crystal's structure and ground state.", "The gap in r²SCAN is typically 20 to 30% too narrow, by our tests."], "values": {"mean_charges_e": {"Zn": 1.37, "Si": 3.32, "O": -1.51}, "mean_basin_volumes_Å3": {"Zn": 10.6, "Si": 2.8, "O": 15.2}}, "structure": {"cell": {"a": 13.944, "c": 9.288}, "sites": [["Zn", "18f", 0.0171, 0.2095, 0.0844], ["Zn", "18f", 0.0222, 0.2144, 0.4184], ["Si", "18f", 0.0155, 0.2114, 0.7504], ["O", "18f", 0.0035, 0.3219, 0.7488], ["O", "18f", 0.0771, 0.2058, 0.8965], ["O", "18f", 0.0821, 0.208, 0.6068], ["O", "18f", 0.1049, 0.2153, 0.2501]], "relaxed_in": "r²SCAN", "starting_structure": "a measured one from the Crystallography Open Database"}, "ground_state": {"method": "r²SCAN", "program": "our DFT code", "energy_above_hull_meV_per_atom": 0, "magnetic_order": "none"}, "notes_on_the_results": {"notes": ["The basins leave out 2% of the cell, where the density is under 0.001 electrons per bohr³."]}, "run_times": {"this_property": ["Our DFT code, r²SCAN single point with Bader charges (42 atoms, 100 k-points): 95 s on 16 vCPUs (Intel Xeon)."]}}